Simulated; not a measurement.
{"formula": "RaCuCmSe3", "space_group": "Cmcm", "property": "relaxed structure and formation energy", "method": {"name": "r²SCAN+rVV10", "program": "dft", "known_error": "On compounds of Pa to Cm in our tests, with or without rVV10, it missed over 50 measured formation enthalpies by 0.07 to 0.08 eV per atom and 147 volumes by 2.2% on average."}, "notes": ["DFT took every step of the relaxation. No distortion of lower symmetry was looked for, except any that an order of spins or orbitals brings, so the crystal may be unstable against one.", "The values with spin–orbit coupling rest on a further run, with no atom moved and the spins started along c. All the others leave it out. With Pa to Cm we haven't tested the coupling's effect on the formation energy against measurement, and it can differ much between functionals and between programs.", "The hull is built from a list of measured and predicted phases of these elements, in the same method. Most of those were relaxed by a learned potential and then loosely by DFT, which in a few left the potential's cell as it was.", "In our tests the cohesive energies of 22 transition metals missed by 0.4 eV per atom on average, and a compound carries its elements' errors in proportion.", "In our tests the cohesive energies of Th to Cm missed by up to 1 eV per atom.", "The density takes Cm's mass number as 247.", "A label such as Se1 counts that element's sites, in the structure's order.", "Nearly all the compounds of Cm and Ra from which the hull is built are copies of like elements' compounds, so a missing competing phase is likelier than usual.", "Radium and curium have no stable isotopes, so this crystal is radioactive.", "Its gap is called direct or indirect in the zone of the magnetic cell, which is twice as large as the crystal's primitive cell and folds its bands.", "The gap in r²SCAN+rVV10 is typically 20 to 30% too narrow, by our tests.", "With spin–orbit coupling a gap in r²SCAN+rVV10 is usually too narrow, so it needn't be nearer the real one than the gap without.", "r²SCAN+rVV10 can choose the wrong magnetic order, or give one to a crystal that really has none."], "caution": "Some of these results are doubtful; see the notes after them.", "structure": {"cell": {"a": 4.227, "b": 14.231, "c": 10.803}, "sites": [["Ra", "4c", 0, 0.2559, 0.25], ["Cu", "4c", 0, 0.5347, 0.25], ["Cm", "4a", 0, 0, 0], ["Se", "4c", 0, 0.9364, 0.25], ["Se", "8f", 0, 0.3662, 0.5633]], "relaxed_in": "r²SCAN+rVV10", "before_relaxation": {"source": "a guess, made by putting other elements into another crystal's structure, with its cell estimated from like compounds, by learned potentials and a fit to DFT's volumes", "space_group": "Cmcm", "cell": {"a": 4.3, "b": 14.342, "c": 10.947}, "sites": [["Ra", "4c", 0, 0.2528, 0.25], ["Cu", "4c", 0, 0.5314, 0.25], ["Cm", "4a", 0, 0, 0], ["Se", "4c", 0, 0.9301, 0.25], ["Se", "8f", 0, 0.3649, 0.5661]]}}, "values": {"formation_energy_eV_per_atom": -1.75, "energy_above_hull_meV_per_atom": 0, "cohesive_energy_eV_per_atom": 4.76, "band_gap_eV": 1.38, "gap_is_direct": false, "least_direct_gap_eV": 1.59, "density_g_per_cm3": 7.91, "volume_Å3_per_atom": 27.08, "magnetic_order": "antiferromagnetic", "kind_of_order_is_decided_in_this_method": true, "net_moment_μB_per_formula_unit": 0.0, "formation_energy_with_spin_orbit_eV_per_atom": -1.737, "band_gap_with_spin_orbit_eV": 1.26, "dimensions_of_bonding": 3, "is_polar": false, "nearest_neighbours_Å": {"Cu–Se": 2.46, "Cm–Se": 2.85, "Ra–Se": 3.33}, "neighbours": {"Ra": "8 Se (2 at 3.33, 4 at 3.40 and 2 at 3.73 Å)", "Cu": "4 Se (2 at 2.46 and 2 at 2.53 Å) [CuSe₄ tetrahedron]", "Cm": "6 Se (2 at 2.85 and 4 at 2.93 Å) [CmSe₆ octahedron]", "Se1": "2 Cu at 2.53 Å (113° apart), 2 Cm at 2.85 Å and 2 Ra at 3.33 Å", "Se2": "1 Cu at 2.46 Å, 2 Cm at 2.93 Å and 3 Ra (2 at 3.40 and 1 at 3.73 Å)"}, "shortest_distances_of_other_pairs_Å": {"Cu–Cm": 3.46, "Ra–Cu": 3.79}, "lowest_mixture_of_other_formulas": [{"formula": "Ra2Cu2CmSe5", "space_group": "C2/m", "share_of_atoms": 0.556, "formation_energy_eV_per_atom": -1.538, "structure_is_by_analogy": true}, {"formula": "RaCm2Se4", "space_group": "Pnma", "share_of_atoms": 0.389, "formation_energy_eV_per_atom": -2.166, "structure_is_by_analogy": true}, {"formula": "Cu", "share_of_atoms": 0.056}], "energy_above_that_mixture_meV_per_atom": -53}, "notes_on_the_results": {"notes": ["Through its 8 Se, Ra shares faces with 2 Ra, edges with 4 Ra, 3 Cu and 6 Cm, and corners with 4 Cu and 4 Cm. Through its 4 Se, Cu shares edges with 3 Ra and 4 Cm, and corners with 4 Ra and 2 Cu (Cu–Se–Cu 113°). Through its 6 Se, Cm shares edges with 6 Ra, 4 Cu and 2 Cm, and corners with 4 Ra and 2 Cm (Cm–Se–Cm 143°).", "The formation energy is relative to bcc Ra, fcc Cu, antiferromagnetic distorted double hcp Cm and trigonal Se.", "Another structure of this formula, one built by analogy with a form of BaLaCuSe₃, in space group Pnma, lies 1 meV per atom above the crystal, which counts as a tie, and has nearly the same volume.", "The relaxed crystal is itself among the listed phases, one built by analogy with a form of BaGdCuSe₃.", "Its band edges weren't searched for again with spin–orbit coupling, so its gap with that may be too wide."]}, "run_times": {"relaxation_and_ground_state": ["r²SCAN+rVV10 single point, 3 runs (12 atoms, 48 k-points, spin-polarised): from 2.3 min (light settings) to 4.8 min on 4 vCPUs (Intel Xeon), summing to 9.3 min.", "r²SCAN+rVV10 single point, 10 runs (spin-polarised): from 35 s (12 atoms, 48 k-points, light settings) to 1.9 min (24 atoms, 72 k-points) on 16 vCPUs (Intel Xeon), summing to 12 min.", "r²SCAN+rVV10 relaxation, 2 runs (12 atoms, spin-polarised): 66 s (81 k-points, 2 steps) and 3.0 min (48 k-points, 7 steps) on 16 vCPUs (Intel Xeon).", "r²SCAN+rVV10 single point with band energies, 4 runs (24 atoms, spin-polarised): from 1.9 min (12 k-points, bands at 14 k-points) to 4.2 min (72 k-points, bands at 20 k-points) on 16 vCPUs, summing to 12 min.", "r²SCAN+rVV10+SOC single point with band energies (24 atoms, 12 k-points, bands at 14 k-points): 15 min on 16 vCPUs (Intel Xeon).", "Together these used 12 vCPU-hours."]}}